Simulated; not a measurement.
{"title": "HF breaking the Si–O back bond of (*O)₃SiCl, on amorphous SiO₂ with 4.1 OH per nm², at site 1", "sort": "cleavage of a back bond", "process": "chemical etching, by neutral molecules or atoms in a vacuum, with no ions, light or solvent", "equation": "(*O)₃SiCl + HF(g) → (*O)₂SiClF + *OH", "notation": "A star marks an atom that is bound to the rest of the solid, a dot a dangling bond, and (g) one molecule or atom in the gas.", "surface": "amorphous SiO₂ with 4.1 OH per nm². On the reacting Si atom, Cl took the place of OH. The values are those of this slab's site 1 alone, and a glass's other sites can differ widely, even with the same formula.", "molecules": ["HF, hydrogen fluoride"], "series": [{"series": "A molecule breaks one of a surface atom's bonds (the proton's relay: none; the surface: amorphous SiO₂ with 4.1 OH per nm²; the site: 1; the bond: to *O (a back bond); the atom's end groups: Cl; the atom's bonds to the solid: 3)", "what_changes": "the etchant", "here": "HF"}, {"series": "A molecule breaks one of a surface atom's bonds (the etchant: HF; the proton's relay: none; the surface: amorphous SiO₂ with 4.1 OH per nm²; the site: 1; the bond: to *O (a back bond); the atom's bonds to the solid: 3)", "what_changes": "the atom's end groups", "here": "Cl"}, {"series": "A molecule breaks one of a surface atom's bonds (the etchant: HF; the proton's relay: none; the atom's end groups: Cl; the atom's bonds to the solid: 3; the kind of bond: one to the solid)", "what_changes": "the surface and its site, and where an atom has unlike bonds the one that breaks", "here": "amorphous SiO₂ with 4.1 OH per nm²; site 1; (*O)₃SiCl; bond to *O (a back bond)"}, {"series": "A molecule breaks one of a surface atom's bonds (the etchant: HF; the proton's relay: none; the surface: amorphous SiO₂ with 4.1 OH per nm²; the site: 1; the atom's end groups at first: Cl; the kind of bond: one to the solid; the earlier steps' gas: HCl)", "what_changes": "the number of earlier steps on that atom", "here": "0, (*O)₃SiCl, bond to *O (a back bond)"}], "method": {"slab": "The slab was cut from a glass that the learned potential PET-MAD-S 1.6 quenched from the melt, and that r²SCAN+rVV10 relaxed to zero stress. Its lower part is held, and the cut bonds there are capped with H or OH. That potential chose which silanols to condense, and annealed the top, and r²SCAN+rVV10 then chose among several forms. For this record DFT relaxed all but the 34 held atoms of the slab's 100 (Si₂₉H₁₁O₅₉Cl), in a periodic cell of 12.05 by 12.04 Å at 91° (1.45 nm²) that is 25 Å high. The cell's sides and the held atoms' places were set beforehand, with our DFT code, another plane-wave PAW code.", "dft": "Plane-wave PAW DFT in VASP 6.6.1, with a cutoff of 500 eV, the Γ point alone, Gaussian smearing of 0.01 eV and a dipole correction. Each gas is one molecule in a box, at the same cutoff. The PAW datasets are VASP's Cl_h, F_GW_new, H_GW, O_GW_new and Si, whose projectors are applied in real space on slabs. Structures were converged on r²SCAN+rVV10's own forces, to 0.03 eV/Å unless a doubt says otherwise, by our optimiser, in which a learned potential only chooses the next point. Each energy is then a single point from a fresh start, with its total moment held at a whole number. Where a closed shell on a slab had orbitals that polarise easily, or a narrow gap, a start with opposed moments was tried too, and a triplet if that won, if the gap was narrow or, in r²SCAN+rVV10, if one atom had filled and empty levels close together. A molecule with a small gap was tried at other total moments. Other methods began from r²SCAN+rVV10's moments, and on a slab kept an open shell's total. The lowest state is given, and that search can miss a lower one. The values in HSE06-D3(BJ), rev-vdW-DF2 and RPBE are such single points on r²SCAN+rVV10's structures, and not those methods' own minima or saddles. RPBE has no dispersion term, so can put a state that dispersion binds, as it does a large adsorbed molecule, far too high. Short launches in RPBE start each run, seed its spins, and print the charges of r²SCAN+rVV10's orbitals, which they then hold still. Their energies and forces, of which VASP can warn, aren't used. HSE06's exact exchange is on VASP's coarser grid (PRECFOCK = Fast), which by an estimate puts about 1% of such cases off by 0.02 to 0.05 eV, or over 10% of a small value.", "search": "Paths were searched with the potential PET-MAD (PET-MAD-S 1.6, learned from r²SCAN without spin), with D3(BJ) added. From 3 choices of reacting atoms it relaxed 160 poses with the bonds half made, tried to climb from 10 of them to saddles, and drove the bonds from 16 other starts, and found 26 paths, repeats included. 6 of the lowest paths were then tried in DFT. The record gives one that runs downhill from the gas if there is one, and otherwise the lowest, preferring those without side reactions. Each saddle has a negative curvature in DFT, and was followed down on both sides. A lower path, or another reaction altogether, may exist. Any barrier between the gas and the path's start wasn't searched for in DFT. Beside those counts, a second search from 27 new starts, with another learned potential, offered DFT two further paths. The path that is given came from it. The lowest product was also sought by a second search, from new starts.", "clusters": "A value “on a cluster” is the slab's in HSE06-D3(BJ), plus the named method's less HSE06-D3(BJ)'s on H6ClFO3Si2, which is cut from each structure around the reacting atoms, with H on its 5 cut bonds. A gas is its own cluster. Those runs are PySCF's, all-electron and scalar-relativistic (X2C), with density fitting and no counterpoise correction. The functionals are in x2c-TZVPPall with added diffuse functions, and the VV10 and rVV10 terms are evaluated on densities that were converged without them. CCSD(T) is on restricted Hartree–Fock orbitals in x2c-TZVPPall, with a frozen core, and without the empty natural orbitals that MP2 and HSE06 hardly fill. MP2 adds those orbitals and the step to x2c-QZVPPall with diffuse functions, without extrapolating. Whatever the cluster leaves out, such as most of a molecule's binding by dispersion, stays the hybrid's. As a test of the cut, the change from r²SCAN+rVV10 to HSE06-D3(BJ) in the barrier differs by 0.00 eV between cluster and slab, or 0% of that value. In six steps of deposition, ωB97M-V's values on a cluster lay a mean 0.07 eV (6%) from its values on the whole slab in our DFT code, mostly binding more, and 0.19 eV (25%) for one adsorption.", "zero_point_terms": "They are harmonic, from the vibrations of 8 atoms at and around the reacting bonds, with all the others held. DFT's are from central differences of 0.03 Å, which soften the turning of an X–H, so that a free H₂'s or HF's reads up to about 200i cm⁻¹. "}, "known_errors": ["Where 17 saddles from the same search were set against experiments, mostly for small molecules on silicon and metals, r²SCAN+rVV10's energy from the gas was off by 0.38 eV on average (70% of their mean size), and too low in 16. Against seven measured activation energies of eliminations from silanes, halodisilanes and germanes in the gas, r²SCAN+rVV10 with zero-point terms was off by 0.18 eV on average (8%), and missed our mark on the changes between like reactions (0.28 eV off, or about 100% of their mean size). On those molecules ωB97M-V (7%) and CCSD(T) (5%) met our marks. The highest step of one atom's removal didn't predict the measured activation energies of eight whole etches of Si and SiO₂, and missed our mark. Three of those, all by halogens or their atoms, had a stage for which no path to a stable product was found, and the other five were off by 0.8 eV on average (about 80%). These checks, and any counts of repeated searches, are from calculations in our DFT code, another code. The quickest 26 of 28 steps that were searched afresh in both codes had the same sort of outcome, though in one a search found only a part of the path. Their r²SCAN+rVV10 barriers and other energies differed by a mean 0.018 eV (under 2%), and by at most 0.05 eV but for two reaction energies (0.13 and 0.28 eV), whose searches probably found different products. The other 2 weren't compared.", "In a random 44 steps with a whole barrier, a harder search from another seed moved that by a mean 0.04 eV (3%), and lowered no highest saddle by over 0.05 eV, but in two it found only a barrier 0.3 or 0.5 eV (5 or 48%) higher. Of eight with a partial or stray path, it lowered one by 1.05 eV (75% of those barriers' mean). Of 11 with no barrier, it gave a saddle in one. ", "Energies are electronic ones, extrapolated to no smearing, with no zero-point, thermal or entropy terms and no spin–orbit coupling. They hold for this slab and coverage, and the slab's size wasn't varied for this case."], "doubts": ["This is one patch of 1.5 nm² of one glass, whose sites differ from each other and from other patches'. It has strained small rings, and hollows about 5 Å deep."], "reacting_bonds": {"mechanism_searched": "The reacting Si atom gains F, and the O atom from which it parts gains H.", "site_and_mechanism": "directly", "bonds_to_form": ["Si74–F101", "O63–H102"], "bonds_to_break": ["F101–H102", "Si74–O63"]}, "outcome": "One saddle was found on the path.", "values": [{"quantity": "barrier", "definition": "The energy of the saddle less that of the adsorbed complex. The path itself starts 0.16 eV above the latter, and no barrier between those two was calculated.", "eV": {"r²SCAN+rVV10": 1.31, "CCSD(T) on a cluster": 1.58, "HSE06-D3(BJ)": 1.43, "rev-vdW-DF2": 1.29, "RPBE": 1.46, "ωB97M-V on a cluster": 1.45}, "agreement": "The slab's 3 methods with dispersion span 0.14 eV, or 11% of r²SCAN+rVV10's value.", "zero_point_term_to_add_eV": {"r²SCAN+rVV10": -0.08}}, {"quantity": "saddle's energy from the gas", "definition": "The energy of the saddle less that of the reactants apart. It's negative where the saddle lies below the gas's level.", "eV": {"r²SCAN+rVV10": 0.64, "CCSD(T) on a cluster": 0.96, "HSE06-D3(BJ)": 0.81, "rev-vdW-DF2": 0.65, "RPBE": 1.11, "ωB97M-V on a cluster": 0.82}, "agreement": "The slab's 3 methods with dispersion agree on the sign, and span 0.17 eV, or 27% of r²SCAN+rVV10's value. RPBE, without dispersion, has the same sign as r²SCAN+rVV10.", "zero_point_term_to_add_eV": {"r²SCAN+rVV10": 0.0}}, {"quantity": "reverse barrier", "definition": "The energy of the saddle less that of the path's end.", "eV": {"r²SCAN+rVV10": 1.93, "CCSD(T) on a cluster": 2.13, "HSE06-D3(BJ)": 1.99, "rev-vdW-DF2": 1.82, "RPBE": 2.28, "ωB97M-V on a cluster": 2.0}, "agreement": "The slab's 3 methods with dispersion span 0.17 eV, or 9% of r²SCAN+rVV10's value.", "zero_point_term_to_add_eV": {"r²SCAN+rVV10": -0.09}}, {"quantity": "adsorption energy", "definition": "The energy of the adsorbed complex less that of the reactants apart. It's negative where the gas binds, before it reacts. Only places near the reacting sites were searched.", "eV": {"r²SCAN+rVV10": -0.68, "CCSD(T) on a cluster": -0.62, "HSE06-D3(BJ)": -0.63, "rev-vdW-DF2": -0.64, "RPBE": -0.35, "ωB97M-V on a cluster": -0.63}, "agreement": "The slab's 3 methods with dispersion agree on the sign, and span 0.05 eV, or 7% of r²SCAN+rVV10's value. RPBE, without dispersion, has the same sign as r²SCAN+rVV10.", "zero_point_term_to_add_eV": {"r²SCAN+rVV10": 0.08}}, {"quantity": "reaction energy", "definition": "The energy of the path's end less that of the reactants apart. It's negative where the step releases energy. The product is the minimum in which this path ends, and may not be the lowest.", "eV": {"r²SCAN+rVV10": -1.29, "CCSD(T) on a cluster": -1.17, "HSE06-D3(BJ)": -1.18, "rev-vdW-DF2": -1.17, "RPBE": -1.17, "ωB97M-V on a cluster": -1.18}, "agreement": "The slab's 3 methods with dispersion agree on the sign, and span 0.12 eV, or 9% of r²SCAN+rVV10's value. RPBE, without dispersion, has the same sign as r²SCAN+rVV10.", "zero_point_term_to_add_eV": {"r²SCAN+rVV10": 0.09}}, {"quantity": "reaction energy to the lowest product found", "definition": "The same equation's energy, to the lowest product of a separate search over sites and conformers, which a learned potential proposed and DFT relaxed. No path to that product was calculated. This case's series take this value. Its route or site: directly. In it O63 is bonded to H102 and Si48; Si74 is bonded to F101, O78, O77 and Cl100; F101 is bonded to Si74; H102 is bonded to O63.", "eV": {"r²SCAN+rVV10": -1.67, "HSE06-D3(BJ)": -1.61, "rev-vdW-DF2": -1.6, "RPBE": -1.72}, "agreement": "The slab's 3 methods with dispersion agree on the sign, and span 0.07 eV, or 4% of r²SCAN+rVV10's value. RPBE, without dispersion, has the same sign as r²SCAN+rVV10."}], "rate_constants": {"about": "log₁₀ of rates in s⁻¹ over one saddle at one site, by harmonic transition-state theory. Each takes its method's energies, and r²SCAN+rVV10's quantum vibrations of the atoms that the zero-point terms cover, with those under 50 cm⁻¹ raised to that. The spread is that of the methods with dispersion. It isn't the whole error, since tunnelling, other paths, anharmonic motion and the other atoms' entropy are left out. None is given where a barrier is too low for the theory, or from a molecule that the method binds by under 3kT. They haven't been checked against measurements, and aren't rates of growth or etching.", "tables": [{"of": "From the gas over the saddle. It's for a free site and an ideal gas at 1 Torr, and holds while adsorbed molecules mostly desorb again. None is given where they would mostly fill the site.", "rates": [{"celsius": 25, "log10_per_second": {"r²SCAN+rVV10": null, "CCSD(T) on a cluster": -13.4, "HSE06-D3(BJ)": -10.9, "rev-vdW-DF2": null, "RPBE": -15.9, "ωB97M-V on a cluster": -11.1}}, {"celsius": 250, "log10_per_second": {"r²SCAN+rVV10": -3.6, "CCSD(T) on a cluster": -6.7, "HSE06-D3(BJ)": -5.2, "rev-vdW-DF2": -3.7, "RPBE": -8.1, "ωB97M-V on a cluster": -5.4}, "spread_in_decades": 3.1}, {"celsius": 600, "log10_per_second": {"r²SCAN+rVV10": -1.1, "CCSD(T) on a cluster": -3.0, "HSE06-D3(BJ)": -2.1, "rev-vdW-DF2": -1.2, "RPBE": -3.9, "ωB97M-V on a cluster": -2.2}, "spread_in_decades": 1.9}]}, {"of": "From the adsorbed complex over the saddle. The molecule can desorb instead, so this doesn't rank gases by how readily they react.", "rates": [{"celsius": 25, "log10_per_second": {"r²SCAN+rVV10": -8.8, "CCSD(T) on a cluster": -13.3, "HSE06-D3(BJ)": -10.8, "rev-vdW-DF2": -8.4, "RPBE": -11.2, "ωB97M-V on a cluster": -11.1}, "spread_in_decades": 4.9}, {"celsius": 250, "log10_per_second": {"r²SCAN+rVV10": 0.2, "CCSD(T) on a cluster": -2.4, "HSE06-D3(BJ)": -1.0, "rev-vdW-DF2": 0.4, "RPBE": -1.2, "ωB97M-V on a cluster": -1.1}, "spread_in_decades": 2.8}, {"celsius": 600, "log10_per_second": {"r²SCAN+rVV10": 5.0, "CCSD(T) on a cluster": 3.4, "HSE06-D3(BJ)": 4.3, "rev-vdW-DF2": 5.1, "RPBE": 4.1, "ωB97M-V on a cluster": 4.2}, "spread_in_decades": 1.7}]}, {"of": "Backwards from the path's end over the saddle.", "rates": [{"celsius": 25, "log10_per_second": {"r²SCAN+rVV10": -19.2, "CCSD(T) on a cluster": -22.6, "HSE06-D3(BJ)": -20.3, "rev-vdW-DF2": -17.4, "RPBE": -25.2, "ωB97M-V on a cluster": -20.5}, "spread_in_decades": 5.2}, {"celsius": 250, "log10_per_second": {"r²SCAN+rVV10": -5.9, "CCSD(T) on a cluster": -7.8, "HSE06-D3(BJ)": -6.5, "rev-vdW-DF2": -4.9, "RPBE": -9.3, "ωB97M-V on a cluster": -6.7}, "spread_in_decades": 2.9}, {"celsius": 600, "log10_per_second": {"r²SCAN+rVV10": 1.1, "CCSD(T) on a cluster": 0.0, "HSE06-D3(BJ)": 0.8, "rev-vdW-DF2": 1.8, "RPBE": -0.9, "ωB97M-V on a cluster": 0.7}, "spread_in_decades": 1.8}]}]}, "states": {"about": "All of these are r²SCAN+rVV10's, unless a key names another method. An atom's number is its place in the cell, and a bonded neighbour is any atom within about 1.3 times the sum of the covalent radii, which at a saddle can be a mere contact. Energies count from the surface before the step, with any arriving gas far away. An imaginary wavenumber is from DFT's curvature along a direction that the optimiser's model gave, so its size is roughly a lower limit. Stiff vibrations are the harmonic ones above 1300 cm⁻¹, of the atoms around the reacting bonds alone. A slab's gap and edges are those of the whole thin slab at its k-points, surface states and underside included, so they aren't the material's own. Where a molecule has no bound empty level, its LUMO is a state of its box. The dipole is the whole cell's, and is positive where its positive end is on top. Bader's charges are from VASP's smooth valence density, in basins that critic2 found, and in tests lay up to 0.23 e from those of our DFT code (about 6% of Si's, and 10% of H's). ", "in_order": [{"state": "the surface before the step", "is": "a minimum", "lengths_Å": {"Si74–O63": 1.64}, "bonded_neighbours_Å": {"O63": "Si48 1.63, Si74 1.64", "Si74": "O77 1.61, O78 1.63, O63 1.64, Cl100 2.01"}, "bader_charges_e": {"O63": -1.61, "Si74": 3.18}, "gap_eV": {"r²SCAN+rVV10": 6.13, "HSE06-D3(BJ)": 7.06}, "band_edges_from_the_vacuum_eV": {"r²SCAN+rVV10": {"highest_filled": -7.85, "lowest_empty": -1.73}, "HSE06-D3(BJ)": {"highest_filled": -8.64, "lowest_empty": -1.58}}, "dipole_e_Å": -0.32, "angles_deg": {"Si74–O63–Si48": 125}}, {"state": "the arriving gas", "is": "a molecule of HF", "lengths_Å": {"F101–H102": 0.92}, "stiff_vibrations_per_cm": [4055], "bonded_neighbours_Å": {"F101": "H102 0.92", "H102": "F101 0.92"}, "bader_charges_e": {"F101": -0.77, "H102": 0.77}, "homo_lumo_gap_eV": {"r²SCAN+rVV10": 9.72, "HSE06-D3(BJ)": 10.73}}, {"state": "the adsorbed complex", "is": "a minimum off the path, the lowest that was found with the gas whole, which may lie at another site", "energy_eV": -0.68, "lengths_Å": {"F101–H102": 0.96, "H102–O92": 1.61, "F101–H99": 1.74}, "stiff_vibrations_per_cm": [3289], "bonded_neighbours_Å": {"O92": "H93 0.96, Si71 1.65", "H99": "O98 0.98", "F101": "H102 0.96", "H102": "F101 0.96"}, "bader_charges_e": {"O92": -1.46, "H99": 0.7, "F101": -0.81, "H102": 0.78, "sum over the atoms from the gas": -0.03}, "gap_eV": {"r²SCAN+rVV10": 6.09, "HSE06-D3(BJ)": 7.05}, "dipole_e_Å": -0.43}, {"state": "the path's start", "is": "a minimum", "energy_eV": -0.52, "lengths_Å": {"Si74–F101": 3.61, "O63–H102": 1.71, "F101–H102": 0.95, "Si74–O63": 1.67}}, {"state": "the saddle", "is": "a saddle", "energy_eV": 0.64, "lengths_Å": {"Si74–F101": 2.0, "O63–H102": 1.16, "F101–H102": 1.19, "Si74–O63": 1.78}, "angles_deg": {"H102–F101–Si74": 74, "O63–Si74–F101": 69, "F101–H102–O63": 132, "Si74–O63–H102": 84}, "imaginary_wavenumber_per_cm": 591, "stiff_vibrations_per_cm": [1930], "bonded_neighbours_Å": {"O63": "H102 1.16, Si48 1.66, Si74 1.78", "Si74": "O77 1.61, O78 1.64, O63 1.78, F101 2.00, Cl100 2.07", "F101": "H102 1.19, Si74 2.00", "H102": "O63 1.16, F101 1.19"}, "bader_charges_e": {"O63": -1.56, "Si74": 3.17, "F101": -0.79, "H102": 0.7, "sum over the atoms from the gas": -0.09}, "gap_eV": {"r²SCAN+rVV10": 6.2, "HSE06-D3(BJ)": 7.22}, "dipole_e_Å": -0.55}, {"state": "the path's end", "is": "a minimum", "energy_eV": -1.29, "lengths_Å": {"Si74–F101": 1.59, "O63–H102": 0.96, "F101–H102": 3.73, "Si74–O63": 3.93}, "stiff_vibrations_per_cm": [3780], "bonded_neighbours_Å": {"O63": "H102 0.96, Si48 1.62", "Si74": "F101 1.59, O78 1.60, O77 1.61, Cl100 2.02", "F101": "Si74 1.59", "H102": "O63 0.96"}, "bader_charges_e": {"O63": -1.48, "Si74": 3.2, "F101": -0.85, "H102": 0.69, "sum over the atoms from the gas": -0.16}, "gap_eV": {"r²SCAN+rVV10": 6.42, "HSE06-D3(BJ)": 7.5}, "dipole_e_Å": -0.2}]}, "structures": {"about": "Positions in Å of the reacting groups and the atoms that hold them, with the vacuum along +z. The minima and saddles are r²SCAN+rVV10's. The slab is periodic in its plane, so two bonded atoms may be printed a cell apart.", "the path's start": "Si48 7.59 2.43 12.00; O63 7.02 2.82 13.49; Si74 7.34 1.90 14.85; O77 6.19 0.77 14.86; O78 8.75 1.13 14.86; Cl100 7.06 2.99 16.52; F101 5.30 4.76 14.01; H102 5.87 4.05 13.76", "the saddle": "Si48 7.65 2.43 11.92; O63 7.06 2.74 13.43; Si74 7.34 1.93 15.00; O77 6.15 0.84 15.03; O78 8.64 1.01 14.58; Cl100 7.94 2.47 16.90; F101 6.03 3.43 15.19; H102 6.30 3.38 14.03", "the path's end": "Si48 7.51 2.56 11.95; O63 6.72 3.25 13.18; Si74 8.01 0.84 16.01; O77 6.84 0.45 14.99; O78 9.43 0.26 15.55; Cl100 7.61 0.20 17.88; F101 8.08 2.42 16.07; H102 6.63 4.21 13.14"}, "run_times": ["search for the lowest product with the learned potential PET-MAD and D3(BJ) (102 atoms): 619 s on 16 vCPUs (AMD EPYC).", "search for the step's paths with the learned potential PET-MAD and D3(BJ) (102 atoms): 1,755 s on 16 vCPUs (Intel Xeon).", "starts for a second search with the learned potential PET-MAD and D3(BJ) (102 atoms): 592 s on 8 vCPUs (AMD EPYC).", "searches for saddles and their ends with a learned potential, and not DFT (102 atoms): 50 s on one shared H100.", "single points on a second search's paths with the learned potential PET-MAD and D3(BJ) (102 atoms): 113 s on 4 vCPUs (AMD EPYC).", "first guesses at the step's saddles with the learned potential PET-MAD and D3(BJ) (102 atoms): 347 s on 16 vCPUs (AMD EPYC).", "relaxations with a learned potential, and not DFT (102 atoms): 38 s on one shared H100.", "checks of the proposed structures with the learned potential PET-MAD and D3(BJ) (102 atoms): 26 s on 8 vCPUs (Intel Xeon).", "single points of a molecule or a capped cluster in HSE06-D3(BJ), ωB97M-V, r²SCAN+rVV10, in a triple-zeta basis, in PySCF, 5 runs (2 to 13 atoms): 10 to 79 s each on 8 vCPUs (AMD EPYC).", "CCSD(T) of a molecule or a capped cluster in a triple-zeta basis, with MP2 in a quadruple-zeta one, in PySCF, 2 runs (2 to 11 atoms): 10 to 97 s each on 8 vCPUs (AMD EPYC).", "CCSD(T) of a molecule or a capped cluster in a triple-zeta basis, with MP2 in a quadruple-zeta one, in PySCF, 3 runs (13 atoms): 178 to 199 s each on 16 vCPUs (AMD EPYC)."]}